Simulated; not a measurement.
{"formula": "Ni2W(CN)8", "space_group": "I4/mcm", "property": "lattice thermal conductivity", "of": {"temperature_K": 600}, "method": {"name": "the phonons' Boltzmann equation with three-phonon, four-phonon and isotope scattering, and wave-like tunnelling between branches, on forces from r²SCAN", "program": "The DFT code, phono3py 4.13 and FourPhonon 1.3, with our own scripts for the force constants", "known_error": "In our tests near 300 K, some in PBEsol, crystals that were too anharmonic for this method or had imaginary modes came out at 0.3 to 4 times the measured value."}, "notes": ["Wavevectors q are in the reciprocal axes of the conventional cell.", "The values leave out spin–orbit coupling.", "The remaining notes are on the crystal's structure and ground state.", "The gap in r²SCAN is typically 20 to 30% too narrow, by our tests."], "caution": "Some of these results are doubtful; see the notes after them.", "values": {"conductivity_W_per_m_K": null}, "structure": {"cell": {"a": 10.865, "c": 12.64}, "sites": [["Ni", "8h", 0.1852, 0.6852, 0], ["W", "4a", 0, 0, 0.25], ["C", "32m", 0.0658, 0.1492, 0.3452], ["N", "32m", 0.1061, 0.2252, 0.3992]], "relaxed_in": "r²SCAN", "starting_structure": "a measured one from the Crystallography Open Database"}, "ground_state": {"method": "r²SCAN", "program": "dft", "energy_above_hull_meV_per_atom": 420, "magnetic_order": "none"}, "notes_on_the_results": {"notes": ["The conductivity isn't settled, since the calculation gives its phonons a mean width of 9.9% of their frequencies, which is too wide for the method, whose limit is 8%. That width may be the method's error, since the crystal has stiff bonds, with phonons up to 2252 cm⁻¹, and where such bonds swing, as in a molecular ion, this method can overstate four-phonon scattering. Without four-phonon scattering, whose calculated rates are unsure once they are so high, the mean width would be 1.7%. The fitted force constants give no imaginary phonon.", "The solution itself came to 1.31 W/(m K), as a mean over directions. That and the figures below may be far off, and count as no values. In our tests, crystals that were too anharmonic mostly came out at 0.4 to 0.9 times their measured conductivities, but CuI at 4 times. The force constants were fitted to the forces in 38 randomly displaced supercells, with Born charges found by perturbation theory with r²SCAN.", "By direction, the solution came to 1.16 W/(m K) in the plane of a and b, and 1.59 along c.", "The heat capacity is 1.74 MJ/(m³ K). In displacements as large as classical thermal motion's, the cubic forces are 18% of the harmonic ones. The strongest bonds set that figure, which says little of a loosely held atom. Over all the modes, most of which carry little heat, the phonons' widths are on average 9.9% of their frequencies, and would be 1.7% without four-phonon scattering. Four-phonon collisions make 57% of the scattering of those that carry the heat.", "Half of the heat is carried by phonons below 47 cm⁻¹, and nine tenths below 225, in a spectrum that reaches 2252 and whose widest gap runs from 608 to 2210. Half is carried by free paths of over 6.6 nm, in modes that hold 0.79% of the heat capacity. Half is carried by phonons that are faster than 3.0 km/s, and half by those that live longer than 2.1 ps. These medians follow whichever modes still carry the heat, so more scattering can raise them.", "By frequency, in steps of 50 cm⁻¹ from zero, the shares of the heat are 52, 18, 13, 4, 5, 3 and 2%, with 3% above 350. By branch, counted from the lowest at each wavevector, the first 6 carry 27, 20, 10, 3, 4 and 2%, and the other 108 together 33%.", "These are the 8 modes with the largest shares of the heat on this mesh of 150 wavevectors, each with its number of equivalent wavevectors, its frequency, speed and lifetime, and their joint share: branch 1 at q = (1/5, 0, 1/3), ×8, 27 cm⁻¹, 4.5 km/s, 4.7 ps, 6.8%; branch 2 at q = (1/5, 0, 0), ×4, 25 cm⁻¹, 3.9 km/s, 12 ps, 5.7%; branch 2 at q = (1/5, 1/5, 1/3), ×8, 42 cm⁻¹, 4.2 km/s, 4.5 ps, 4.7%; branch 1 at q = (2/5, 1/5, 0), ×8, 28 cm⁻¹, 4.9 km/s, 3.7 ps, 4.4%; branch 3 at q = (1/5, 0, 0), ×4, 28 cm⁻¹, 4.5 km/s, 6.0 ps, 3.7%; branch 1 at q = (1/5, 0, 0), ×4, 23 cm⁻¹, 3.6 km/s, 8.7 ps, 3.5%; branch 2 at q = (1/5, 0, 1/3), ×8, 44 cm⁻¹, 3.4 km/s, 4.0 ps, 3.2%; branch 1 at q = (2/5, 1/5, 1/3), ×16, 38 cm⁻¹, 2.9 km/s, 3.6 ps, 3.0%. The modes nearest Γ also stand for the longer waves that the mesh misses, so their shares, and those of the lowest frequencies, depend on the mesh. The four-phonon rates are sampled at random, so the lifetime and share of a mode that is scattered mostly that way can be far off.", "It would be 99% higher without four-phonon scattering, the same with one isotope of each element, and the same by relaxation times, which treat every collision as resisting the flow. Tunnelling between modes gives 43% of it, or 0.57 W/(m K), which is left out of the shares of the heat above. Our own correction for the longest sound waves, which phono3py's mesh samples poorly, gives 8% of the conductivity. In grains of 100 nm, whose walls scatter every phonon, it is 1.22 W/(m K), or 93% as much. Of the heat in those grains, tunnelling aside, half is carried below 56 cm⁻¹ and nine tenths below 239, and the lowest three branches carry 53%. With the bulk crystal's tunnelling, the conductivity within such a grain is 1.08 W/(m K) along a, 1.08 along b and 1.50 along c. Tunnelling isn't calculated again for the mean values without four-phonon scattering, with one isotope of each element and in grains, but is held at 0.57 W/(m K).", "By the fitted force constants, the lowest optical mode at Γ is 61 cm⁻¹, with 30% of its kinetic energy on W, 30% on N, 21% on Ni and 19% on C; and the lowest mode of the waves that double the cell, at q = (1/2, 1/2, 0), is 19 cm⁻¹, moving the atoms mostly perpendicular to c, with 44% of its kinetic energy on W, 21% on C, 20% on N and 15% on Ni. Under 40 cm⁻¹ the fit can be off by tens of cm⁻¹, and can hide a weak instability.", "At 600 K its phonons are strongly damped. Heat then also shifts their frequencies, which is left out, and can change the value by a third or more. The widths and the four-phonon share may be too high, and the conductivity too low, since the crystal has stiff bonds, with phonons up to 2252 cm⁻¹, and where such bonds swing, as in a molecular ion, this method can overstate four-phonon scattering.", "In its harmonic spectrum, by frozen waves, a mode at Γ or on the zone's boundary is too soft, beside the calculation's noise, to be sure of its frequency or that it's real."]}, "run_times": {"this_property": ["Drawing of randomly displaced supercells: 2 s on 4 vCPUs (AMD EPYC).", "r²SCAN single point, 42 runs: from 18 s (114 atoms, 4 k-points) to 2.6 min (190 atoms, 12 k-points) on 16 vCPUs (AMD EPYC), summing to 25 min.", "r²SCAN DFPT permittivity and Born charges with their ground state (38 atoms, 32 k-points, further k-points of its own for the field's response): 54 s on 16 vCPUs (AMD EPYC).", "phono3py and FourPhonon, phonon Boltzmann transport with three-phonon scattering and randomly sampled four-phonon processes, after a fit of force constants to given forces (38 atoms, 150 three-phonon q-points): 4.4 min on 16 vCPUs (AMD EPYC).", "Together these used 8.0 vCPU-hours."]}}